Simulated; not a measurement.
{"formula": "Ag4RhF7", "space_group": "F-43m", "property": "Bader charges", "method": {"name": "r²SCAN, with Bader's analysis of the density", "program": "our DFT code", "known_error": "In our tests on over 100 crystals, our DFT code's and VASP's mean charges of an element differed by 0.01 e in the median, and by about 0.3 e at most, in perchlorates, where our DFT code's match a calculation with all the electrons."}, "notes": ["Sites are numbered by element in the order of the structure's list, and are given only where an element's atoms differ by 0.05 e or more.", "A Bader charge is not an oxidation state: in a salt it's usually smaller, and in an alloy it also counts how the atoms share the space.", "Our own script averages the atoms' charges, and gives any maximum of the density on a bond between two like atoms of a non-metal or metalloid to those atoms.", "The remaining notes are on the crystal's structure and ground state.", "r²SCAN puts Cu's and Ag's filled d levels too high, so such a compound's gap is typically 1 to 2 eV too narrow, and can close."], "values": {"mean_charges_e": {"Ag": 0.77, "Rh": 1.69, "F": -0.68}, "charges_of_unlike_sites_e": {"F1": -0.76, "F2": -0.67}, "mean_basin_volumes_Å3": {"Ag": 20.6, "Rh": 12.2, "F": 14.4}}, "structure": {"cell": {"a": 9.595}, "sites": [["Ag", "16e", 0.3894, 0.3894, 0.3894], ["Rh", "4a", 0, 0, 0], ["F", "4c", 0.25, 0.25, 0.25], ["F", "24f", 0.2072, 0, 0]], "relaxed_in": "r²SCAN", "starting_structure": "a calculated one, made by putting other elements into a structure from the Materials Project or the Crystallography Open Database and relaxing it with the learned potential PET-OMat"}, "ground_state": {"method": "r²SCAN", "program": "our DFT code", "energy_above_hull_meV_per_atom": 108, "magnetic_order": "none"}, "notes_on_the_results": {"notes": ["The basins leave out 11% of the cell, where the density is under 0.001 electrons per bohr³."]}, "run_times": {"this_property": ["Our DFT code, r²SCAN single point with Bader charges (12 atoms, 6×6×6 k-mesh): 19 s on 4 vCPUs (AMD EPYC)."]}}